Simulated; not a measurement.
{"subject": "2H-WS₂ with Cl on 2.08% of the S sites (7.7×10²⁰ cm⁻³)", "series": ["Dopants on 2.08% of the S sites of 2H-WS₂ (7.7×10²⁰ cm⁻³)", "Cl on S in 2H-WS₂"], "host": {"name": "2H-WS₂", "space_group": "P6_3/mmc", "conventional_vectors_ang": {"a": [3.17, 0.0, 0.0], "b": [-1.585, 2.746, 0.0], "c": [0.0, 0.0, 12.494]}, "about": "Its lattice was relaxed beforehand in our DFT code, with r²SCAN+rVV10. It's the bulk layered crystal, and not a monolayer. Where the cell has several layers, only one holds a dopant.", "conduction_edge_at": "0.53 of the way from Γ to K", "valence_edge_at": "Γ"}, "cell": {"about": "One neutral dopant in a periodic cell with the undoped lattice, so the dopants form an ordered array, all of them substitutional, with no pairs, clusters or compensating defects. It doesn't show whether so much can be dissolved, or how much of it would be active in a real sample. In particular, one neutral dopant can't form a negative DX centre by taking another's electron.", "formula": "W24S47Cl", "nearest_dopants_apart_ang": 11.0, "vectors_ang": [[0.0, -10.983, 0.0], [-9.511, -5.491, 0.0], [0.0, 0.0, -12.494]]}, "structure": {"method": "r²SCAN+rVV10 in VASP 6.6.1 (our patched build), on a k-mesh of 3×3×3, through Γ, with our own optimiser. PBEsol first relaxed 6 starts with no symmetry in a cell of 72 atoms: the dopant on its site, with its neighbours moved out or in, with a bond broken in either of two ways, and shaken. r²SCAN+rVV10 then relaxed the lowest few there, each with the symmetry that it nearly had, and the best once more with no symmetry and a bond stretched. A form with less symmetry is taken only if it's lower by about 0.03 eV. In r²SCAN+rVV10, a dopant whose valence differs from the replaced atom's began with a moment, and unless one is given lost it, or was lower without it. A hybrid's own relaxation, which wasn't run, might trap a carrier that this leaves free.", "site": "S site, beside 3 W", "point_group": "3m", "keeps_the_site's_symmetry": true, "dopant's_move_ang": 0.1, "bonds_ang": ["W 2.509", "W 2.509", "W 2.509"], "the_replaced_atom's_bonds_ang": ["W 2.409", "W 2.409", "W 2.409"], "atoms_near_the_dopant_ang": ["Cl 0.000 0.000 0.000", "W 0.000 1.870 1.672", "W -1.620 -0.935 1.672", "W 1.620 -0.935 1.672", "S -1.594 -2.752 0.095", "S 3.180 -0.004 0.095", "S 1.594 -2.752 0.095", "S -1.586 2.756 0.095", "S -3.180 -0.004 0.095", "S 1.586 2.756 0.095", "S 0.000 0.000 3.190", "S 0.000 1.830 -3.015", "S -1.585 -0.915 -3.015", "S 1.585 -0.915 -3.015", "W 3.152 1.820 1.670", "W 0.000 -3.639 1.670", "W -3.152 1.820 1.670"], "other_forms": [{"energy_over_it_eV": -0.02, "site": "S site, beside 3 W", "point_group": "m", "keeps_the_site's_symmetry": false, "dopant's_move_ang": 0.27, "bonds_ang": ["W 2.488", "W 2.488", "W 2.803"], "moment_bohr_magnetons": 1.0}], "notes": ["Another site or form lies close, and the other methods might prefer it."]}, "lattice_strain": {"method": "r²SCAN+rVV10 in VASP 6.6.1 (our patched build): the doped cell's stress, less the undoped cell's and corrected for the plane waves' cutoff and the forces left on its atoms, over the host's stiffness. This is the strain that would free the cell, to first order, averaged over the dopant's orientations. It includes the free carriers' own effect. The bands below are at the undoped lattice, and the gap's further change is the undoped host's under this strain, in r²SCAN+rVV10.", "known_error": "Against measured lattices, for 17 dopants in Si, Ge, diamond, GaAs, GaSb and two oxides, the median error in the strain over the dopants' density was 0.25 Å³, or 9%, with every sign right, which passed our check. In those oxides, Nb's in SrTiO₃ was 1% too large, and Sn's in In₂O₃ 37% too small. It has no layered host. ", "mean_linear_strain_percent": -0.053, "by_axis_percent": {"across c": -0.042, "along c": -0.073}, "linear_strain_over_the_dopants'_density_ang3": -0.69, "gap's_further_change_eV": -0.003}, "bands": {"method": "Each method is a self-consistent run in VASP 6.6.1 (our patched build) on the structure above, with a Gaussian smearing of 0.08 eV and no spin–orbit coupling. Our own script unfolds its orbitals by projecting them on the host's Bloch states. A doped cell's band edge is where most of the weight of the host's edge state has gone, so the dopant's own states may lie in the gap beyond it. Where the dopant splits degenerate states, an edge or valley is the mean of those that fold onto one k-point of the cell. Changes are from the same cell with no dopant, and an edge's own shift is against the mean potential at the cores of the host's atoms beyond the dopant's neighbours. A share on an atom is that of the weight within all the atoms' spheres. Carriers count as free where over half of their orbital (or 35%, if that gives a whole number of them) lies on the host's few states nearest the edge, or nearly all on its nearest dozen, and the edge itself holds some. Two filled orbitals that share one such state evenly count as one. The plane waves reach 330 eV, with the PAW files Cl_GW, S_GW and W_sv. The undoped host's Fermi surface for that many carriers comes from fine k-meshes of its primitive cell, in the same method, at 0 K, and gives the rigid bands' values. The unfolded band's shift and slope at 4 pairs of k-points then give the values with the dopant, and those with the same carriers in a uniform background in its place. Those points lie away from the array's Bragg planes, on HSE06's surface for the nearest of 0.5, 1, 2 or 3 carriers in the cell. An ordered array also slows an orbital just by mixing in the host's states that it folds nearby, as a random alloy wouldn't. So the slope is divided by that which the same mixture of up to 14 of the nearest would have in the rigid bands. The Fermi level and the edges keep the array's repulsion between those states, except among nearly level ones, whose mean is taken. The optical mass is ne²/ε₀ωp², with ωp unscreened, so a measured plasma edge lies lower by about √ε∞. It has no enhancement by phonons. None of these functionals has the carriers' dynamical screening, which narrows a real doped crystal's gap, and only the hybrid has part of their exchange. The array folds host states near the conduction edge onto each other, and the dopant's self-consistent potential mixes them. The scattering potential is the root-mean-square matrix element between those that first become nearly level, about 0.00 eV from the edge and 0.66 Å⁻¹ apart, times the cell's volume. Where a second band is nearly level at the same wavevector, the mean includes the element with it too, which may be zero by symmetry. In the Born approximation the rate of scattering between them goes as its square. It isn't a mobility, and says nothing of scattering between other states. It's left out where the dopant mixes them strongly with further levels. Levels are from the doped cell's valence edge, and their ranges are over the k-points that were run. The dopant's own are the states with over a quarter of their weight on it, within the energies that were looked at. For these levels, an edge that isn't well defined is taken as the undoped cell's, aligned by the potential at the cores, or, in a cell with no free carriers or partly filled band, as its lowest empty level, if that is higher.", "known_error": "The masses missed our check against measured plasma energies: for 10 pairs of host and dopant, HSE06's median error was 32%, and the meta-GGAs' 19 to 34%. In HSE06, Mo in In₂O₃ got no mass, and counts as a miss. P in Ge was within 1%, Sn in In₂O₃ about 10% too light, C in GaAs 45% too heavy, and Nb in SrTiO₃ 65% too light. Two labs' masses for Al in ZnO themselves differ by a factor of 1.8. The rise of the absorption edge, or of the Fermi level over the valence edge, missed our check: for 10 donors in oxides and GaN, HSE06's was always above the measured one, by a median of 0.24 eV, or 82%, and the meta-GGAs' by 0.23 to 0.29 eV. It had the right order in 39 of the 41 pairs of one lab's samples that differ by over 0.05 eV. The gap's narrowing by carriers missed our check: for Si in β-Ga₂O₃ and Zn in GaAs, HSE06 gave only about 12% of that inferred from measurements, and the meta-GGAs about 5%. Which of a dopant's carriers are bound, and its own levels, weren't checked against measurements, and one dopant in a cell can't be a mixture of charge states. Mo on 6.25% of In₂O₃'s In sites has no free electrons here in HSE06, though measured Mo-doped films have 2 to 5×10²⁰ cm⁻³. In our tests on F in ZnO and Al in Si, a cutoff of 620 eV with finer grids moved the meta-GGAs' change of gap, Fermi level and mass by at most 1%. For Al in 54 atoms of Si, a finer k-mesh moved HSE06's by 3%, 1% and under 1%. The array's shape matters. For 147 dopants in two shapes of cell, scaled to one concentration, r²SCAN's change of gap differed by a median of 0.012 eV (28% of it), and for one in ten by over 0.04 eV, or more than its own size. Between two shapes of cell, for 120 donors and acceptors in r²SCAN, the dopant's effect on the Fermi level differed by a median of 0.006 eV (2% of its depth), and for one in ten by over 0.04 eV (9%). Its effect on the mass differed by under 4% of the mass for nine in ten. ", "r²SCAN, a meta-GGA": {"k_mesh": "5×5×5, through Γ", "spin": "It was started with a moment, and lost it.", "outcome": "Each dopant gives 1 free electron to the host's conduction band, or 7.7×10²⁰ cm⁻³.", "undoped_gap_eV": 1.149, "gap_change_eV": -0.052, "conduction_edge": {"shift_eV": -0.082, "weight_kept_percent": 91, "on_the_dopant_percent": 1.8, "split_between": [{"shift_eV": -0.188, "weight_percent": 28}, {"shift_eV": -0.091, "weight_percent": 14}, {"shift_eV": -0.038, "weight_percent": 27}, {"shift_eV": 0.008, "weight_percent": 22}]}, "valence_edge": {"shift_eV": -0.03, "weight_kept_percent": 99, "on_the_dopant_percent": 0.2}, "next_valleys": [{"band": "conduction", "at": "0.25 of the way from K to H", "from_the_edge_when_undoped_eV": 0.168, "change_eV": 0.093}], "free_electrons": {"undoped_in_a_uniform_background": {"gap_change_eV": -0.003, "fermi_level_above_the_conduction_edge_eV": 0.162, "optical_mass_in_electron_masses": 0.619, "unscreened_plasma_energy_eV": 1.31}, "undoped_with_rigid_bands": {"fermi_level_above_the_conduction_edge_eV": 0.159, "optical_mass_in_electron_masses": 0.62, "optical_mass_by_axis": {"across c": 0.64, "along c": 0.583}, "unscreened_plasma_energy_eV": 1.31, "states_at_the_fermi_level_per_eV_cm3": 8e+21}, "rigid_bands'_change_with_spin_orbit_coupling": {"fermi_level's_depth_eV": -0.007, "optical_mass_percent": 4}}, "band_at_the_fermi_surface": {"slope_over_the_undoped_band's": 0.98, "at_each_pair_of_k_points": [0.93, 0.99, 0.99], "with_only_the_seven_nearest_put_down_to_the_array": 0.98, "with_the_array's_own_slowing": 0.9, "weight_kept_percent": 85, "on_the_dopant_percent": 1.4, "mostly_in_its_shell": "p", "on_the_replaced_atom_when_undoped_percent": 0.5}, "scattering_potential_for_electrons_eV_ang3": 45.0, "notes": ["At some of the sampled k-points the unfolded band isn't well defined, and the values rest on the others.", "It's given no Fermi level with the dopant, since the sampled k-points put it 0.17 eV into the band, but the cell's own k-mesh 0.08 eV.", "It may also have a state with a moment, as another method does. Their energies weren't compared."]}, "TASK, a meta-GGA made for band gaps": {"k_mesh": "5×5×5, through Γ", "spin": "It was started with a moment, and the array's moments are all parallel. An edge's level is the two spins' mean.", "outcome": "The dopant mixes so strongly with the host's conduction band that its electrons are neither clearly free nor clearly bound, so they are given no number, Fermi level or mass.", "moment_bohr_magnetons": {"cell": 0.75, "in_the_dopant's_sphere": 0.03, "in_its_neighbours'": 0.53}, "undoped_gap_eV": 1.374, "conduction_edge": {"note": "It isn't well defined, since the dopant spreads its weight over levels that lie well apart.", "split_in_the_majority_spin_between": [{"shift_eV": -0.299, "weight_percent": 18}, {"shift_eV": -0.096, "weight_percent": 18}, {"shift_eV": -0.055, "weight_percent": 23}, {"shift_eV": -0.009, "weight_percent": 21}, {"shift_eV": 0.032, "weight_percent": 13}]}, "valence_edge": {"shift_eV": -0.031, "weight_kept_percent": 99, "on_the_dopant_percent": 0.2, "minority_spin_over_majority_eV": 0.024}, "next_valleys": [{"band": "conduction", "at": "0.25 of the way from K to H", "from_the_edge_when_undoped_eV": 0.022, "change_eV": null}], "impurity_bands_in_the_gap": [{"spin": "majority", "mean_eV": 1.35, "range_eV": [1.09, 1.46], "filled_percent": 43, "on_the_dopant_percent": 8, "on_its_neighbours_percent": 55, "can_hold_electrons": 1}], "energies_looked_at_eV": [-1.1, 2.4]}, "LAK, a meta-GGA made for gaps and bonding": {"k_mesh": "5×5×5, through Γ", "spin": "It was started with a moment, and the array's moments are all parallel. An edge's level is the two spins' mean.", "outcome": "The dopant mixes so strongly with the host's conduction band that its electrons are neither clearly free nor clearly bound, so they are given no number, Fermi level or mass.", "moment_bohr_magnetons": {"cell": 0.77, "in_the_dopant's_sphere": 0.03, "in_its_neighbours'": 0.57}, "undoped_gap_eV": 1.193, "gap_change_eV": -0.042, "conduction_edge": {"shift_eV": -0.074, "weight_kept_percent": 88, "on_the_dopant_percent": 1.5, "split_in_the_majority_spin_between": [{"shift_eV": -0.281, "weight_percent": 22}, {"shift_eV": -0.098, "weight_percent": 16}, {"shift_eV": -0.047, "weight_percent": 25}, {"shift_eV": 0.006, "weight_percent": 25}], "minority_spin_over_majority_eV": 0.052}, "valence_edge": {"shift_eV": -0.032, "weight_kept_percent": 99, "on_the_dopant_percent": 0.2, "minority_spin_over_majority_eV": 0.031}, "next_valleys": [{"band": "conduction", "at": "0.25 of the way from K to H", "from_the_edge_when_undoped_eV": 0.163, "change_eV": 0.086}]}, "no_result": {"HSE06": "It wasn't run in this cell."}}, "run_times": ["PBEsol relaxation of a doped cell in VASP, 6 runs (72 atoms): 405 to 1,225 s each on 8 vCPUs (AMD EPYC, Intel Xeon).", "r²SCAN+rVV10 relaxation of a doped cell in VASP, 5 runs (72 atoms): 576 to 2,940 s each on 32 vCPUs (AMD EPYC).", "r²SCAN bands of the doped cell in VASP, 2 runs (72 atoms): 1,175 to 2,367 s each on 32 vCPUs (AMD EPYC).", "r²SCAN+rVV10 stress of the doped cell in VASP (72 atoms): 3,034 s on 32 vCPUs (AMD EPYC).", "r²SCAN+rVV10 stress of the undoped cell in VASP (72 atoms): 1,370 s on 32 vCPUs (AMD EPYC).", "r²SCAN bands of the undoped cell in VASP (72 atoms): 733 s on 32 vCPUs (AMD EPYC).", "r²SCAN bands of the undoped cell with carriers in a uniform background in VASP (72 atoms): 1,342 s on 32 vCPUs (AMD EPYC).", "TASK bands of the doped cell in VASP (72 atoms): 2,480 s on 32 vCPUs (AMD EPYC).", "TASK bands of the undoped cell in VASP (72 atoms): 1,008 s on 32 vCPUs (AMD EPYC).", "TASK bands of the undoped cell with carriers in a uniform background in VASP (72 atoms): 920 s on 32 vCPUs (Intel Xeon).", "LAK bands of the doped cell in VASP (72 atoms): 3,517 s on 32 vCPUs (AMD EPYC).", "LAK bands of the undoped cell in VASP (72 atoms): 1,253 s on 32 vCPUs (AMD EPYC).", "LAK bands of the undoped cell with carriers in a uniform background in VASP (72 atoms): 775 s on 32 vCPUs (Intel Xeon)."]}